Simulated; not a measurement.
{"formula": "Ti8WGa2", "space_group": "C2/m", "property": "orbital make-up of the electronic states", "method": {"name": "r²SCAN, with Löwdin's projections of the states", "program": "our DFT code", "known_error": "In our tests on 61 crystals, our DFT code and VASP agreed within 0.05 eV on a centre and 1 point on a share nine times in ten, but another choice of orbitals often changes a share by 10 to 60% of itself, and typically moves a centre by 0.1 eV, or by 0.3 for an early metal's d and 0.7 for a metal's p."}, "notes": ["Our DFT code projects the states on free atoms' orbitals, made orthogonal by Löwdin's method, and our own script averages over energy, so counts and shares are approximate.", "A shell's centre is the mean energy of the middle 80% of its filled states, over all its element's atoms, and its marks are the means around their 10% and 90% points. Its count includes its share of the bonds, so a formally empty shell has one too.", "Energies are from the Fermi level, and states are counted down to −17 eV. A shell may have gaps between its marks, so its centre is a mean and needn't be a level. Weight in a distant band can pull a mark far out, and the centre too.", "Densities of states are of both spins, and are converged to about 5%, except beside narrow peaks and in dips. Those at the Fermi level are averaged over about 0.1 eV, so beside a steep edge they take in its tail.", "The rest of the states lies in shells that aren't named, such as most elements' outer s, or in no orbital, as between the atoms. Most metals' empty p shells aren't projected on, so their neighbours' counts and shares take in part of that weight.", "These states are calculated without spin–orbit coupling, which would split W 5d.", "The remaining notes are on the crystal's structure and ground state.", "r²SCAN can give a metal moments that are too large, or that the real one lacks, and can choose the wrong order."], "structure": {"cell": {"a": 13.207, "b": 4.53, "c": 7.162, "beta": 122.13}, "sites": [["Ti", "4i", 0.0908, 0, 0.4454], ["Ti", "4i", 0.1768, 0, 0.9081], ["Ti", "4i", 0.3686, 0, 0.8222], ["Ti", "4i", 0.4493, 0, 0.2709], ["W", "2a", 0, 0, 0], ["Ga", "4i", 0.2727, 0, 0.3512]], "relaxed_in": "r²SCAN", "starting_structure": "a calculated one from the Alexandria database"}, "values": {"filled_shells": {"Ti 3d": {"electrons_per_atom": 2.9, "centre_eV": -1.22, "lower_mark_eV": -3.0, "upper_mark_eV": -0.3}, "W 5d": {"electrons_per_atom": 5.2, "centre_eV": -1.65, "lower_mark_eV": -3.0, "upper_mark_eV": -0.6}, "Ga 4s": {"electrons_per_atom": 1.2, "centre_eV": -6.69, "lower_mark_eV": -8.1, "upper_mark_eV": -3.4}, "Ga 4p": {"electrons_per_atom": 2.7, "centre_eV": -2.4, "lower_mark_eV": -4.7, "upper_mark_eV": -0.6}}, "states_at_the_fermi_level_per_eV_per_atom": 0.84, "mean_states_per_eV_per_atom_in_ranges_from_the_fermi_level": {"−1.5 to 0 eV": 1.29, "−0.3 to 0 eV": 1.04, "0 to 0.3 eV": 0.73, "0 to 1.5 eV": 0.91}, "shares_at_the_fermi_level_percent": {"Ti 3d": 76, "Ga 4p": 9, "W 5d": 4, "the rest": 11}, "states_at_the_fermi_level_per_eV_per_atom_of_its_element": {"Ti 3d": 0.88, "W 5d": 0.35, "Ga 4s": 0.02, "Ga 4p": 0.4}}, "ground_state": {"method": "r²SCAN", "program": "our DFT code", "energy_above_hull_meV_per_atom": 54, "magnetic_order": "antiferromagnetic"}, "notes_on_the_results": {"notes": ["Within 1.5 eV of the Fermi level the density of states, per eV and atom and averaged over about 0.1 eV, is highest (1.59) at −0.50 eV. It stays above half of that from −1.48 to +0.08 eV. Within 1.5 eV of the Fermi level it is lowest (0.70) at +0.25 eV."]}, "run_times": {"this_property": ["Our DFT code, r²SCAN single point with density of states (22 atoms, 160 k-points, 810-point k-mesh for the density of states, spin-polarised): 2.6 min on 16 vCPUs (AMD EPYC)."]}}